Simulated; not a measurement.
{"molecule": "Au(N2)", "what": "The cross section and rate for the ionisation of (dinitrogen)gold by electrons, with its polarisability, in the gas", "formula": "AuN2", "ligands": {"N2": "dinitrogen"}, "about": "Each species is calculated as one molecule in vacuum, in its lowest form found. Molecules are chosen to fill series, and some have never been made.", "note": "Au(N2) has its N2 only loosely held, 3.3 Å from Au at the nearest, with no true bond.", "series": ["The ions of M(N2), in the gas", "The ions of AuL (L neutral), in the gas"], "method": {"structure": "The lowest form found of the neutral, a doublet, from starts that the learned potential OrbMol-v2 proposed. It was relaxed in ωB97X-D3(BJ), in PySCF.", "cross_section": "The binary-encounter-Bethe (BEB) model of Kim and Rudd (Phys. Rev. A 50, 3954), a formula with no fitted constant, on the binding and kinetic energies of Hartree–Fock orbitals from PySCF 2.15.1. Those are in def2-TZVP. The level with the largest share (99%) of the orbital that ωB97X-D3(BJ)'s ion lacks is moved to ωB97M-V's vertical ionisation energy, as is any that lies above that, and the others keep Hartree–Fock's energies, which are often too deep. The rates depend strongly on those levels, so they're rougher than the peak. It's the total over all the ions that a collision gives, but leaves out excitation followed by autoionisation. Orbitals of like energies are listed together. Atoms beyond Ne have that basis uncontracted, and SBKJC core potentials, after Huo and Kim (Chem. Phys. Lett. 319, 576). Ionisation from those cores is left out.", "on_G₀W₀'s_levels": "The same sum, on ωB97X-D3(BJ)'s orbitals in that basis, with their binding energies from PySCF's G₀W₀ (density-fitted, by analytic continuation), and with no level moved. Each estimates a band of the photoelectron spectrum, without spin–orbit coupling, though beyond about 20 eV a real band often breaks up into satellites. Levels that DFT puts deeper than 40 eV only keep DFT's energies, and are marked so. A level's make-up is Löwdin's, in the free atoms' orbitals. Each spin has levels of its own, which only roughly stand for the ion's multiplets.", "dipole_and_polarisability": "ωB97M-V without its VV10 term, in PySCF, with all electrons in x2c-TZVPPall and diffuse functions. The polarisability is the electronic part alone, from the dipole in small static fields."}, "checks_against_measurements": ["On 1 measured peak cross section of a transition metal's compound, BEB on Hartree–Fock's levels is off by 0.30 Å² (2.0%), but that is too few to judge. BEB on G₀W₀'s levels is off by 9.7%.", "The rates, and the cross sections away from the peak, aren't checked.", "On 23 measured first photoelectron bands of transition metals' compounds (mostly closed shells), G₀W₀ is off by a mean of 0.25 eV (2.6%) and at most 0.7 eV, which passes the limit of 5% that was set beforehand. Their deeper levels aren't checked.", "On 16 measured polarisabilities (of hydrides, halides, three metallocenes and OsO4), ωB97M-V is off by a mean of 0.31 Å³ (3.6%), which passes the limit of 6% that was set beforehand, as do its trends. It had no case like this one, so this counts as unchecked."], "vertical_ionisation_energy_eV": {"ωB97M-V": 8.77, "PBE0-D3(BJ)": 9.13, "r²SCAN-D4": 9.43, "B2GP-PLYP-D3(BJ)": 9.11, "CCSD(T)": 9.04}, "Hartree–Fock_orbitals_[binding_eV,kinetic_eV,electrons]": [[7.8, 13.5, 1, "moved to the ionisation energy"], [12.2, 68.4, 10], [16.9, 44.2, 4], [17.4, 55.0, 2], [21.2, 62.4, 2], [40.3, 69.9, 2], [74.5, 67.8, 6], [127.1, 52.1, 2], [426.7, 602.1, 4]], "BEB_cross_section_Å²": {"10 eV": 0.177, "12 eV": 0.455, "15 eV": 1.51, "20 eV": 3.29, "30 eV": 5.97, "50 eV": 8.18, "70 eV": 8.76, "100 eV": 8.71, "200 eV": 7.26, "500 eV": 4.47, "1000 eV": 2.77}, "its_peak": {"eV": 82, "Å²": 8.81}, "BEB_rate_coefficient_for_Maxwellian_electrons_m³_per_s": {"kT = 2 eV": {"value": 2.9e-16, "with_the_methods'_highest_and_lowest_ionisation_energies": [2.2e-16, 2.9e-16]}, "kT = 3 eV": {"value": 2.1e-15, "with_the_methods'_highest_and_lowest_ionisation_energies": [1.7e-15, 2.1e-15]}, "kT = 5 eV": {"value": 1.2e-14, "with_the_methods'_highest_and_lowest_ionisation_energies": [1.1e-14, 1.2e-14]}, "kT = 10 eV": {"value": 6.1e-14, "with_the_methods'_highest_and_lowest_ionisation_energies": [5.9e-14, 6.1e-14]}}, "on_G₀W₀'s_levels": {"G₀W₀_levels_[binding_eV,kinetic_eV,electrons,make-up]": [[8.8, 15.5, 1, "96% Au 6s"], [10.8, 67.6, 5, "100% Au 5d"], [11.1, 66.9, 5, "100% Au 5d"], [15.7, 55.0, 2, "63% N 2p, 31% N 2s"], [16.9, 46.5, 4, "96% N 2p"], [19.1, 63.9, 2, "56% N 2s, 44% N 2p"], [34.8, 71.1, 2, "68% N 2s, 29% N 2p"], [66.2, 68.6, 6, "100% Au 5p", "DFT's"], [114.8, 53.6, 2, "100% Au 5s", "DFT's"], [395.0, 601.3, 4, "100% N 1s", "DFT's"]], "BEB_cross_section_Å²": {"10 eV": 0.167, "12 eV": 0.779, "15 eV": 2.1, "20 eV": 4.17, "30 eV": 7.09, "50 eV": 9.42, "70 eV": 9.98, "100 eV": 9.87, "200 eV": 8.15, "500 eV": 4.98, "1000 eV": 3.07}, "its_peak": {"eV": 79, "Å²": 10.0}, "BEB_rate_coefficient_for_Maxwellian_electrons_m³_per_s": {"kT = 2 eV": 3.9e-16, "kT = 3 eV": 2.8e-15, "kT = 5 eV": 1.6e-14, "kT = 10 eV": 7.5e-14}, "agreement": "Its first level, at 8.77 eV, is within 1% of ωB97M-V's vertical ionisation energy without its spin–orbit shift. Its peak is 14% above that on Hartree–Fock's levels, and its rate at kT = 3 eV is 34% above theirs."}, "in_ωB97M-V": {"dipole_moment_D": 0.19, "mean_polarisability_Å³": 7.42}, "atoms_in_ωB97X-D3(BJ)_Å": "Au 0.000 0.000 0.000; N -2.125 -2.425 -0.839; N -2.068 -3.332 -0.236", "run_times": ["ωB97X-D3(BJ) relaxations of a neutral species, with its vibrations, and its single points in four functionals and with spin–orbit coupling, and its ions at that structure, its Hartree–Fock orbitals and its dipole in small fields, in PySCF (3 atoms): 324 s on 4 vCPUs (AMD EPYC).", "ωB97X-D3(BJ) single points of a neutral and its cation, with the neutral's Hartree–Fock orbitals and G0W0 levels, in PySCF (3 atoms): 20 s on 4 vCPUs (Intel Xeon)."]}